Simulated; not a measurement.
{"formula": "Pb3Cd3(BO3)4", "space_group": "P6_3/m", "property": "electronic permittivity and Born charges", "method": {"name": "HSE06 perturbation theory, with the ions held, on the structure from r²SCAN", "program": "dft", "known_error": "In our tests of HSE06 on 19 crystals without moments, the electronic permittivity was typically 2% from the measured one, and at worst 35% too low."}, "notes": ["The indices and the reflectance, at normal incidence, hold well below the gap and above the vibrations, and the polarisability is by Clausius and Mossotti's relation. A single permittivity is a mean over directions, and the single index and the reflectance follow from the mean electronic permittivity. The principal indices are listed lowest first, and the birefringence is their spread.", "Tensors have x along a and y in the plane of a and b, and a Born tensor is that of the atom at its site's listed position, with a row for each direction of the field. An element's sites are numbered in the structure's order.", "The structure's stability wasn't tested in HSE06.", "The values leave out spin–orbit coupling.", "The remaining notes are on the crystal's structure and ground state.", "The gap in r²SCAN is typically 20 to 30% too narrow, by our tests."], "values": {"electronic_permittivity": 3.71, "refractive_index": 1.93, "principal_refractive_indices": [1.92, 1.92, 1.935], "birefringence": 0.014, "reflectance_below_the_gap": 0.1, "electronic_polarisability_Å3_per_formula_unit": 34.5, "electronic_permittivity_tensor": [[3.69, 0, 0], [0, 3.69, 0], [0, 0, 3.74]], "born_charges_e": [{"site": "Pb", "mean": 3.12, "tensor": [[3.38, 0.2, 0], [0.11, 2.31, 0], [0, 0, 3.67]]}, {"site": "Cd", "mean": 2.48, "tensor": [[2.89, 0.14, 0.04], [-0.03, 1.98, -0.13], [-0.04, 0.12, 2.57]]}, {"site": "B1", "mean": 2.38, "tensor": [[3.35, -0.69, 0], [0.69, 3.35, 0], [0, 0, 0.44]]}, {"site": "B2", "mean": 2.09, "tensor": [[0.64, -0.59, 0], [-0.4, 3.13, 0], [0, 0, 2.51]]}, {"site": "O1", "mean": -2.17, "tensor": [[-2.03, -0.25, 0], [-0.59, -3.25, 0], [0, 0, -1.22]]}, {"site": "O2", "mean": -1.98, "tensor": [[-1.44, 0.16, 0], [0.14, -2.96, 0], [0, 0, -1.54]]}, {"site": "O3", "mean": -2.17, "tensor": [[-1.84, -0.31, -0.06], [-0.32, -1.61, -0.13], [-0.11, -0.08, -3.07]]}]}, "structure": {"cell": {"a": 10.027, "c": 7.009}, "sites": [["Pb", "6h", 0.134, 0.2864, 0.25], ["Cd", "6g", 0.5, 0, 0], ["B", "2c", "1/3", "2/3", 0.25], ["B", "6h", 0.3932, 0.1911, 0.25], ["O", "6h", 0.1876, 0.5374, 0.25], ["O", "6h", 0.4519, 0.3462, 0.25], ["O", "12i", 0.1059, 0.7524, 0.5822]], "relaxed_in": "r²SCAN", "starting_structure": "a calculated one from the Materials Project"}, "ground_state": {"method": "r²SCAN", "program": "dft", "energy_above_hull_meV_per_atom": 0, "magnetic_order": "none"}, "run_times": {"this_property": ["HSE06 single point (44 atoms, 2×2×2 k-mesh): 25 s on 16 vCPUs (AMD EPYC).", "HSE06 DFPT permittivity and Born charges with their ground state (44 atoms, 2×2×2 k-mesh, further k-points of its own for the field's response): 1.9 min on 32 vCPUs (Intel Xeon).", "Together these used 66 vCPU-minutes."]}}